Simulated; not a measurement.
{"material": "amorphous Ta₇₂Ba₂₈ oxide", "nominal_atomic_percent": {"Ba": 9.09, "O": 67.53, "Ta": 23.38}, "how_its_cells_were_made": "The learned potential PET-MAD-S 1.6 cooled 6 melts of about 103 atoms (starting temperature 4200 to 4500 K) at 93 to 99 K/ps, with its pressure corrected to DFT's, to 45% of their starting temperature, and then to 300 K in a few ps. VASP, in r²SCAN+rVV10 without spin, then relaxed each glass's atoms and volume at 0 K. Springs kept the hot anions from pairing. So fast a quench leaves more disorder than a real glass has, and the composition may really crystallise or unmix.", "cell": "Number 6 of 6. One cell's values scatter about the glass's.", "atoms_in_the_cell": {"Ba": 10, "O": 70, "Ta": 24}, "structure": {"method": "A learned potential's quench, last relaxed in r²SCAN+rVV10 by our DFT code.", "cubic_cell_side_angstrom": 11.61, "positions_angstrom": {"Ba": [[2.32, 1.68, 10.76], [5.96, 4.46, 1.65], [9.94, 4.67, 2.79], [0.3, 9.15, 1.99], [5.8, 6.49, 5.14], [10.76, 11.56, 5.65], [3.93, 9.39, 10.56], [6.91, 8.09, 0.44], [1.77, 4.25, 5.42], [9.67, 1.26, 11.5]], "O": [[0.06, 5.75, 9.83], [5.88, 1.61, 2.56], [6.12, 1.67, 5.23], [7.49, 11.24, 0.97], [2.75, 9.26, 6.77], [7.25, 3.47, 8.99], [7.57, 0.84, 9.43], [1.85, 11.3, 2.83], [0.71, 9.06, 4.72], [2.43, 4.45, 11.21], [10.31, 4.46, 5.31], [9.46, 10.71, 9.96], [4.29, 6.69, 11.05], [1.64, 0.1, 6.82], [11.39, 10.05, 7.69], [6.46, 9.71, 9.71], [11.38, 5.29, 0.67], [3.43, 5.31, 1.95], [3.78, 0.33, 1.18], [5.92, 9.11, 5.4], [7.2, 4.22, 6.33], [9.32, 5.27, 7.78], [5.25, 7.13, 2.41], [0.66, 10.41, 9.97], [8.84, 2.02, 5.5], [9.37, 4.56, 10.29], [7.95, 6.4, 3.75], [9.07, 1.06, 2.82], [4.7, 11.41, 6.8], [4.31, 4.48, 6.46], [7.74, 3.45, 3.27], [1.74, 8.32, 8.91], [8.92, 6.4, 0.92], [4.8, 3.42, 10.62], [3.09, 2.19, 2.84], [5.19, 0.57, 10.71], [0.52, 4.7, 7.69], [6.91, 2.17, 0.16], [7.39, 10.97, 7.0], [7.34, 11.32, 4.07], [11.59, 2.72, 10.07], [7.23, 6.73, 7.91], [5.44, 5.14, 8.72], [3.35, 8.95, 3.85], [4.91, 3.87, 3.98], [1.58, 6.88, 1.7], [9.07, 7.75, 5.85], [6.75, 5.6, 10.98], [2.6, 2.41, 8.32], [0.42, 1.53, 1.12], [4.54, 11.38, 4.06], [5.38, 10.24, 1.64], [1.08, 3.83, 2.57], [3.35, 1.98, 5.61], [1.4, 6.84, 6.46], [2.98, 11.28, 8.93], [10.07, 2.78, 7.78], [8.01, 8.87, 2.51], [2.77, 5.79, 8.82], [10.79, 8.17, 11.0], [3.11, 8.94, 1.44], [10.55, 7.2, 3.2], [10.9, 7.6, 8.27], [10.06, 10.66, 1.26], [0.29, 1.78, 4.24], [2.94, 6.62, 4.32], [9.77, 9.9, 3.93], [8.92, 9.11, 8.28], [8.78, 6.93, 9.8], [5.18, 2.07, 8.13]], "Ta": [[6.19, 2.09, 10.04], [10.91, 4.02, 9.04], [7.54, 5.39, 9.4], [3.43, 7.23, 2.52], [5.78, 0.46, 0.98], [1.64, 5.03, 1.25], [10.75, 9.4, 9.48], [3.95, 5.18, 10.14], [3.65, 10.52, 2.59], [6.01, 10.88, 5.53], [5.65, 3.76, 7.36], [3.26, 1.05, 7.31], [7.71, 1.78, 3.99], [7.73, 10.64, 8.83], [9.13, 3.73, 6.43], [1.65, 10.19, 8.08], [9.03, 7.88, 3.87], [1.08, 6.55, 8.32], [1.28, 1.59, 2.73], [4.55, 2.12, 4.09], [9.04, 7.31, 7.64], [8.73, 10.71, 2.51], [2.16, 8.25, 5.3], [10.13, 6.32, 11.19]]}}, "density": {"method": "The volume that VASP's r²SCAN+rVV10 gave after the learned potential's quench.", "known_error": "It was 4% from the measured density (root mean square) in 45 oxide glasses and dense films.", "g_per_cm3": 7.25}, "thermal_conductivity": {"method": "Calculated by the harmonic theory of Allen and Feldman, in r²SCAN+rVV10 without spin, by our plane-wave PAW DFT code. That relaxed the cell's atoms again at its volume, to 0.003 eV/Å, and found its force constants by perturbation theory, at 500 eV and Γ. They were interpolated to 4×4×4 wavevectors, with the long-ranged forces of the Born charges. A mode's diffusivity sums its couplings to the others by the heat flux, and we gave that sum's delta function a Gaussian's standard deviation of 0.94 meV, which is four spacings of the lower half of the modes. The modes have Bose–Einstein statistics, and the structure is frozen at every temperature. Anharmonicity, the long free paths of sound waves, any electrons' heat and a film's interfaces are left out.", "known_error": "It usually reads low, and it failed its check on films. For about 55 bulk oxide glasses at room temperature, it gave a median 0.8 of the measured value, and 0.65 to 1.1 for eight in ten. About a quarter of those were measured as diffusivities, which we multiplied by our own heat capacities. For 19 oxide and nitride films the median was 0.8 too, but that range was 0.5 to 1.6, and it predicted the changes between one laboratory's films no better than assuming none. In–Zn and In–Ga–Zn oxides read 0.45 to 0.75, and no oxide of Hf or Zr could be checked. Other temperatures are nearly unchecked, and the cold values can be much lower still, as Si₃N₄'s was at 100 K.", "at_300_k_w_per_m_k": 0.552, "along_x_y_and_z_at_300_k_w_per_m_k": [0.557, 0.535, 0.563], "by_temperature_w_per_m_k": {"100 K": 0.312, "150 K": 0.402, "200 K": 0.468, "250 K": 0.516, "300 K": 0.552, "400 K": 0.598, "500 K": 0.625, "600 K": 0.641}}, "dielectric_response": {"method": "Perturbation theory in r²SCAN+rVV10 by our DFT code, on a shifted 2×2×2 mesh, with the ions' part from the harmonic modes at Γ. One soft mode can dominate that part in a cell.", "known_error": "These weren't themselves checked against measurements. In 356 oxide cells both constants were a median 2% above those of a method in VASP, whose static constant erred by about 25% against measured oxides. That one was 1.6 to 1.8 times too high for five of nine films with much La or Zr, and only 0.4 to 0.6 of the four highest measured constants, those of Nb₂O₅, SrTa₂O₆, LaLuO₃ and a bismuth borate.", "electronic_dielectric_constant": 3.87, "static_dielectric_constant": 16.4, "mean_born_charges_e": {"Ba": 2.95, "O": -2.29, "Ta": 5.45}}, "run_times": ["r²SCAN+rVV10 relaxation, perturbation theory with a field and Allen–Feldman sums in our DFT code (104 atoms): 780 s on 16 vCPUs (AMD EPYC)."]}